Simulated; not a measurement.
{"film": "amorphous InGaZnO₄ of low density (5.24 g/cm³)", "defect": "an oxygen vacancy", "method": "Plane-wave PAW DFT in VASP 6.6.1, with the potentials In_d, Ga_d_GW, Zn, O and H, at 450 eV, in a periodic amorphous cell of about 72 metal atoms, made self-consistent at the one k-point (¼, ¼, ¼). Each run begins with a rough one in PBEsol, which in a charged cell gives a BRMIX warning, as it starts from neutral atoms. Every run is a single point at a structure that r²SCAN relaxed in our DFT code, in a cell that a learned potential had quenched. A defect's structure is a minimum from a search about one site. It needn't be the lowest there, nor its charge the stable one. The cell has one defect for about 100 O, and a uniform background cancels any charge. Its O are matched to the perfect film's by the least movement, which also names any vacant site, and a distance from the defect is from the nearest of that site and its H. r²SCAN and LAK are meta-GGAs, and HSE06 is a screened hybrid. A shift is a core electron's binding energy, as XPS sees it, less its element's mean in the perfect cell. An initial-state shift has no hole, and is that of the depth of r²SCAN's 1s level, for the metals too. A shift with the hole comes from the cost in total energy of taking an electron from one atom's O 1s, In 3d, Ga 2p or Zn 2p shell and out of the cell, while the valence electrons relax, without spin, and the atoms and the other core electrons are held. That cost less the 1s level's depth is set against its mean over eight O, or two atoms of that metal, drawn at random from the perfect cell, and the difference is added to the initial-state shift. A defect's cell is aligned with the perfect one on the levels of the half of the atoms that lie furthest from the defect. The atoms described are any hydroxyl's O, the nearest metal to any H on metal and, where electrons are trapped, the nearby metal or pair of metals whose spheres gain most s electrons in r²SCAN. Beside an H, those must also match the metals that hold the electrons in our DFT code. If that leaves no O or no metal, the most changed one is added, which is that within 4 Å whose 1s level the defect moves most, up or down. In, Ga and Zn count as bonded to O within 2.65, 2.35 and 2.5 Å, and to H within 2.45, 2.2 and 2.25, and H to O within 1.3.", "film's_making": "The film is modelled by 8 cubic, periodic and stoichiometric cells of 168 atoms, with no surface and no hydrogen of their own. A learned potential cooled each from a melt, at 10 K/ps from 1,900 to 700 K, in a swollen box that it then released, which left it less dense, with wider voids. r²SCAN relaxed the cells to zero pressure, though a cube keeps a shear stress of about 1 GPa, and aged them: it put a vacancy (neutral, and +2) or a proton at each O, or a hydride beside each metal atom, relaxed, undid that and relaxed again, and kept any form that was over 0.04 eV lower with no O–O or metal–metal bond. A wider search can still find lower ones. A sputtered or ALD film isn't made so, and its structure may differ.", "known_errors": "An initial-state shift can have the wrong sign beside a defect: in our first 450 or so defects, r²SCAN's hole added 0.4 to 1.0 eV at a hydroxyl, and took 0.3 to 1.0 eV from a metal with trapped electrons, 0.2 ± 0.1 from a hydride's metal and 0.1 ± 0.2 from an O beside a vacancy. Beside a charged defect that was alone, with no free carriers, the shifts would be roughly 0.2 eV higher for each positive charge and lower for each negative one, which can be 100% of them, and that isn't added. The few drawn atoms leave the zero of the shifts with a hole unsure by about 0.04 eV, or 8% of a shift of 0.5 eV. In five defects' cells, a cutoff of 600 eV or four k-points moved r²SCAN's shifts by at most 0.01 eV, or 2% of their mean size. Between gases, such shifts were within about 5% of those of PySCF with all electrons, though each metal had only two or three gases. No larger cell was tried, and no second code has repeated a film.", "lab_check": "Against hydroxyls' measured O 1s shifts in eight crystalline hydroxides and oxyhydroxides, r²SCAN's were 14% (0.16 eV) off on average, mostly too small, which passes our bar of 25%. LAK's and HSE06's were 12% off. In amorphous InGaZnO₄, ZnGa₂O₄ and ZnAl₂O₄, seven separations of O 1s from a metal's line, less the same in that metal's own oxide, were 92% (0.23 eV) off in r²SCAN, which misses that bar, though the sources themselves scatter by 0.1 to 0.3 eV. The shifts of metal–metal bonds in GaSe and InSe had the right sign and were 33% too small, but are too few for a test. No shift at a vacancy or a hydride was checked.", "series": "XPS shifts: oxygen vacancies in amorphous InGaZnO₄ of low density (5.24 g/cm³)", "cell": {"name": "cell 1, site 167", "atoms_with_no_defect": "In24 Ga24 Zn24 O96", "side_Å": 13.43, "film's_density_g/cm³": 5.24}, "charge": "0", "metals_about_the_vacant_site_in_the_perfect_film": "InGaZn", "atoms_within_4_Å_of_the_defect_or_described_below,_by_their_numbers_in_this_cell,_xyz_in_Å": "the vacant site: 0.00 0.00 0.00; Zn 51: 1.35 -0.26 0.77; Ga 38: -0.19 1.71 0.56; O 112: -1.25 -1.68 0.43; In 23: -1.55 -1.31 -1.51; Zn 53: -1.53 -0.64 2.02; O 161: -1.50 1.31 1.84; O 163: -1.21 2.22 -0.99; In 18: 0.16 1.78 -2.53; O 80: 2.42 -1.86 0.58; O 146: 1.82 0.93 2.40; O 159: 0.77 -2.31 -2.05; O 73: -0.96 -0.08 -3.04; O 122: 0.00 -1.20 3.06; O 76: 0.46 3.43 1.05; O 99: 1.66 0.54 -3.27; Ga 40: 0.91 0.21 3.81; Zn 68: -1.75 -3.58 0.29", "atoms": [{"line": "O 1s of atom 122", "is": "the most changed O within 4 Å", "neighbours_(and_how_many_O_each_metal_has)": "Ga at 1.84 Å (4 O), Zn at 1.94 Å (4 O), In at 2.08 Å (5 O)", "from_the_defect_Å": 3.29, "in_the_perfect_film": "Ga at 1.89 Å (4 O), Zn at 1.94 Å (4 O), In at 2.17 Å (5 O), Zn at 2.21 Å (4 O)", "moved_from_there_Å": 0.26, "initial-state_shift_in_r²SCAN_eV": -0.19, "of_which_the_change_from_the_perfect_film_eV": -0.87, "shift_with_the_hole_eV": {"r²SCAN": -0.11, "LAK": -0.12, "HSE06": -0.13}}, {"line": "Zn 2p of atom 51", "is": "a metal with a share of the trapped electrons", "neighbours": "O at 1.94 and 2.07 Å; nearest metal Ga at 2.51 Å", "from_the_defect_Å": 1.57, "in_the_perfect_film": "O at 1.90, 1.95, 2.03 and 2.21 Å; nearest metal Ga at 2.87 Å", "moved_from_there_Å": 0.6, "s_electrons_gained_in_r²SCAN": 0.1, "initial-state_shift_in_r²SCAN_eV": 0.97, "of_which_the_change_from_the_perfect_film_eV": 0.46, "shift_with_the_hole_eV": {"r²SCAN": 0.39, "LAK": 0.41, "HSE06": 0.33}}, {"line": "Ga 2p of atom 38", "is": "a metal with a share of the trapped electrons", "neighbours": "O at 1.87, 1.90 and 1.92 Å; nearest metal Zn at 2.51 Å", "from_the_defect_Å": 1.81, "in_the_perfect_film": "O at 1.82, 1.86, 1.86 and 1.91 Å; nearest metal Zn at 3.07 Å", "moved_from_there_Å": 0.29, "s_electrons_gained_in_r²SCAN": 0.09, "initial-state_shift_in_r²SCAN_eV": -0.01, "of_which_the_change_from_the_perfect_film_eV": -0.23, "shift_with_the_hole_eV": {"r²SCAN": -0.53, "LAK": -0.53, "HSE06": -0.62}}], "other_atoms_within_4_Å": {"columns": "the atom (and its neighbours), its distance from the defect in Å, its initial-state shift in r²SCAN, and the change in that from the perfect film, in eV", "rows": ["O 112 (InZn2, was InGaZn2) 2.14 -0.31 -0.82", "In 23 (5 O) 2.53 0.38 -0.20", "Zn 53 (4 O) 2.61 -0.48 -0.53", "O 161 (InGaZn) 2.71 -0.06 -0.03", "O 163 (InGa2) 2.71 0.10 -0.06", "In 18 (5 O) 3.09 -0.16 0.03", "O 80 (InGaZn) 3.11 0.25 -0.14", "O 146 (InGaZn) 3.15 -0.07 -0.38", "O 159 (In4, was In3) 3.18 0.22 0.41", "O 73 (In3Ga) 3.19 0.51 0.16", "O 76 (Ga2Zn) 3.61 0.09 -0.33", "O 99 (In3) 3.71 -0.71 0.03", "Ga 40 (4 O) 3.92 -0.35 -0.43", "Zn 68 (4 O) 4.00 0.11 -0.41"]}, "initial-state_shifts_in_r²SCAN_of_the_cell's_95_O": {"mean_change_from_the_perfect_film_of_the_10_within_4_Å_eV": -0.2, "greatest_eV": {"here": 0.67, "at_the_same_sites_in_the_perfect_film": 0.74}, "number_over_+0.8_eV": {"here": 0, "at_the_same_sites_in_the_perfect_film": 0}}, "mean_seconds_for_one_hole_on_16_vCPUs,_with_the_last_two_starting_from_r²SCAN's_orbitals": {"the start in PBEsol": 339, "r²SCAN": 550, "LAK": 641, "HSE06": 2889}, "run_times": ["r²SCAN ground state, with core levels and field gradients, in VASP, 2 runs (167 to 168 atoms): 711 to 1,159 s each on 16 vCPUs (AMD EPYC).", "single points with a core hole in r²SCAN, then LAK, then HSE06, in VASP, 3 runs (167 atoms): 3,805 to 4,737 s each on 16 vCPUs (AMD EPYC, Intel Xeon).", "LAK ground state, with core levels and field gradients, in VASP (167 atoms): 1,483 s on 16 vCPUs (Intel Xeon).", "HSE06 ground state, with core levels and field gradients, in VASP (167 atoms): 3,565 s on 16 vCPUs (Intel Xeon)."]}